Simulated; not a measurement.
{"formula": "NdPO4", "space_group": "P2_1/c", "property": "the electronic and static permittivities, Born charges and optical vibrations at Γ", "method": {"name": "the dielectric response, starting from the crystal as relaxed in r²SCAN", "program": "our DFT code", "run_in": "r²SCAN", "as_run": ["Our DFT code calculated the response to a field and the vibrations at Γ by perturbation theory in r²SCAN, for the relaxed crystal."], "by_quantity": ["birefringence: r²SCAN, of the electrons alone, at long wavelengths; in size", "refractive index: r²SCAN, of the electrons alone, at long wavelengths"], "in_general": "Perturbation theory gives the electronic permittivity and, except in most magnets, the Born charges. Where it can't take the ground state's functional, another stands in. Harmonic vibrations give the ions' part. Against measurements, r²SCAN's electronic permittivity was typically 5% off (HSE06's 2%), at worst 31% high or 66% low, and the top frequency 3%. Across 120 crystals, r²SCAN's static permittivity was typically 4% off below 20, and 21% above. Our DFT code gives the electrons' response and force constants. A repeat uses VASP. Our own scripts take slopes where runs give only forces or Berry phases, impose symmetry and sum rules, find the modes, and apply Gonze and Lee's formulas.", "caveats": ["Our PAW files hold the 4f electrons of Nd in the core, as those of a trivalent ion, so its 4f moments and levels are left out unless a method treats that shell by name."]}, "notes": ["Our DFT code calculated the response to a field and the vibrations at Γ by perturbation theory in r²SCAN, for the relaxed crystal."], "values": {"electronic_permittivity": 3.31, "static_permittivity": 10.8, "refractive_index": 1.819, "birefringence": 0.07, "lowest_optical_vibration_at_Γ_in_cm⁻¹": 88, "highest_vibration_at_Γ_without_the_longitudinal_shift_in_cm⁻¹": 1098, "highest_vibration_at_Γ_with_the_longitudinal_shift_in_cm⁻¹": 1176}, "structure": {"cell": {"a": 6.412, "b": 6.985, "c": 8.151, "beta": 126.19}, "sites": [["Nd", "4e", 0.183, 0.1575, 0.2823], ["P", "4e", 0.3096, 0.6621, 0.1969], ["O", "4e", 0.1176, 0.6677, 0.6185], ["O", "4e", 0.1914, 0.505, 0.2507], ["O", "4e", 0.3357, 0.6043, 0.0275], ["O", "4e", 0.4133, 0.2123, 0.1249]], "relaxed_in": "r²SCAN", "starting_structure": "a measured one from the Crystallography Open Database"}, "notes_on_the_results": {"notes": ["Electronic permittivity ε∞, with the ions held: 3.22 along b, and from 3.23 to 3.48 in the plane of a and c, with a mean of 3.31. Well below the gap and above the vibrations, the mean gives a refractive index of 1.819, and the birefringence is 0.070.", "Born charges in e, as means over directions: Nd +4.10, P +3.59 (principal values +3.28, +3.37 and +4.13), O1 −1.94 (principal values −2.57, −1.74 and −1.52), O2 −1.93 (principal values −2.83, −1.90 and −1.07), O3 −1.93 (principal values −2.71, −1.83 and −1.24), O4 −1.89 (principal values −2.69, −1.94 and −1.04).", "Static permittivity, with the ions free and the cell held: 9.66 along b, and from 10.2 to 12.5 in the plane of a and c, with a mean of 10.8. Of the 7.49 that the ions add to the mean, 1.40 comes from the vibration at 206 cm⁻¹ (kinetic energy 53% O and 41% Nd), 1.03 from that at 184 cm⁻¹ (68% O and 23% Nd) and 1.00 from that at 162 cm⁻¹ (71% O and 20% Nd). The lowest vibration that adds 0.1 or more is at 93 cm⁻¹ (83% Nd and 13% O), and adds 0.13. The polar vibrations' mean frequency, weighted by what each adds and taken over inverse squares, is 186 cm⁻¹.", "Optical vibrations at Γ, without the longitudinal shift, run from 88 to 1098 cm⁻¹, and number 69. The lowest one's kinetic energy is 73% Nd and 23% O, and the highest one's 58% O and 42% P. With the field that a long polar wave brings, the highest frequency in any direction is 1176 cm⁻¹."]}, "run_times": {"this_calculation": ["Our DFT code, r²SCAN DFPT Γ-point phonons, permittivity and Born charges with their ground state (24 atoms, 36 k-points): 8.9 min on 16 vCPUs (Intel Xeon)."]}}